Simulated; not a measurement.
{"formula": "WNiRh6", "space_group": "C2/m", "property": "Bader charges", "method": {"name": "r²SCAN, with Bader's analysis of the density", "program": "our DFT code", "known_error": "In our tests on over 100 crystals, our DFT code's and VASP's mean charges of an element differed by 0.01 e in the median, and by about 0.3 e at most, in perchlorates, where our DFT code's match a calculation with all the electrons."}, "notes": ["Sites are numbered by element in the order of the structure's list, and are given only where an element's atoms differ by 0.05 e or more.", "A Bader charge is not an oxidation state: in a salt it's usually smaller, and in an alloy it also counts how the atoms share the space.", "Our own script averages the atoms' charges, and gives any maximum of the density on a bond between two like atoms of a non-metal or metalloid to those atoms.", "Electrons between the atoms, as in an electride, count as an atom's unless the density has a maximum there.", "The values leave out spin–orbit coupling."], "caution": "The crystal's structure or ground state is in some doubt; see the notes after the results.", "structure": {"cell": {"a": 8.459, "b": 3.797, "c": 7.589, "beta": 116.69}, "sites": [["W", "2a", 0, 0, 0], ["Ni", "2c", 0, 0, 0.5], ["Rh", "4i", 0.2502, 0, 0.8743], ["Rh", "4i", 0.2509, 0, 0.3761], ["Rh", "4i", 0.4987, 0, 0.7509]], "relaxed_in": "r²SCAN", "starting_structure": "a calculated one from the Alexandria database"}, "values": {"mean_charges_e": {"W": 1.14, "Ni": 0.19, "Rh": -0.22}, "charges_of_unlike_sites_e": {"Rh1": -0.29, "Rh2": -0.18, "Rh3": -0.2}, "mean_basin_volumes_Å3": {"W": 12.7, "Ni": 10.8, "Rh": 14.2}}, "ground_state": {"method": "r²SCAN", "program": "our DFT code", "energy_above_hull_meV_per_atom": 62, "magnetic_order": "ferromagnetic"}, "notes_on_the_results": {"notes": ["The remaining notes are on the crystal's structure and ground state.", "DFT often gives a metal weak moments that the real one lacks, so this one's may not be real."]}, "run_times": {"this_property": ["Our DFT code, r²SCAN single point with Bader charges (8 atoms, 864 k-points, spin-polarised): 80 s on 16 vCPUs (AMD EPYC)."]}}